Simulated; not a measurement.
{"formula": "Na2Al(OH)4Cl", "space_group": "P4/nmm", "property": "refractive index and optical absorption", "method": {"name": "r²SCAN by independent particles, moved to HSE06's gap, without excitons, local fields, phonons or spin–orbit coupling", "program": "dft", "known_error": "In our tests on 54 crystals with direct gaps over 1.2 eV, it missed the refractive index measured below the gap by 3% on average, while Abbe numbers were about a quarter too high, and absorption near the edge was often only half the measured."}, "notes": ["The onsets share the error of HSE06's gap. In our tests on 19 crystals other than halides to which it gave over 6 eV, HSE06 missed the measured gap, mostly an edge of absorption, by 0.65 eV on average, and was usually too narrow.", "The remaining notes are on the crystal's structure and ground state.", "The gap in r²SCAN is typically 20 to 30% too narrow, by our tests."], "structure": {"origin_choice": 2, "cell": {"a": 7.509, "c": 4.999}, "sites": [["Na", "4d", 0, 0, 0], ["Al", "2b", 0.75, 0.25, 0.5], ["O", "8i", 0.25, 0.5641, 0.2836], ["H", "8i", 0.25, 0.0424, 0.3926], ["Cl", "2c", 0.25, 0.25, 0.7355]], "relaxed_in": "r²SCAN", "starting_structure": "a calculated one from the Materials Project"}, "values": {"refractive_index_at_long_wavelengths": 1.51, "electronic_permittivity": 2.27, "refractive_index_at_589_nm": 1.52, "refractive_index_at_589_nm_by_polarisation": {"across c": 1.51, "along c": 1.53}, "birefringence_at_long_wavelengths": 0.013, "birefringence_at_589_nm": 0.014, "abbe_number": 62, "onset_of_direct_absorption_at_1_per_μm_eV": 6.97, "onset_above_band_gap_eV": 0.48, "onset_of_direct_absorption_at_10_per_μm_eV": 7.41, "direct_absorption_at_589_nm_per_μm": 0, "efficiency_of_an_ideal_solar_cell_0.5_μm_thick_by_direct_absorption_percent": 0.0}, "ground_state": {"method": "r²SCAN", "program": "dft", "energy_above_hull_meV_per_atom": 6, "magnetic_order": "none"}, "notes_on_the_results": {"notes": ["Every transition is moved up by 1.12 eV, which makes the least direct gap 6.48 eV, as in HSE06. That is also its band gap.", "The transition across r²SCAN's least direct gap, at Γ, is forbidden or nearly so: its Kane energy 2|p|²/m is under 0.01 eV. The first transition at that point whose mean Kane energy is 1 eV or more lies 0.45 eV higher.", "Direct absorption that is under 1 per μm, but can still matter in a thick piece, begins at the least direct gap of 6.48 eV.", "Some polarisation reaches 1 per μm at 6.93 eV, and at 7.02 eV all of them do, a spread of 0.09 eV. By axis, it is first reached at 7.02 eV across c and 6.93 eV along c.", "Up to 13 eV, the mean ε₂, smoothed, has peaks of 2.9 at 11.3 eV and 3.2 at 12.1 eV."]}, "run_times": {"this_property": ["HSE06 single point (24 atoms, 16 k-points): 11 s on 16 vCPUs (AMD EPYC).", "r²SCAN single point with independent-particle optics, 2 runs (24 atoms, 54 k-points): 14 s (1 k-point for the optics, 43 empty bands) and 97 s (65 empty bands) on 4 vCPUs (AMD EPYC).", "Together these used 10 vCPU-minutes."]}}